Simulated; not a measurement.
{"formula": "FeRuP", "space_group": "P4/nmm", "property": "altermagnetism and spin splitting", "method": {"name": "r²SCAN", "program": "dft", "known_error": "Its classing of a given order agreed with a second analysis for all 137 antiferromagnets in our tests, so it is as sure as the calculated order and structure."}, "notes": ["The remaining notes are on the crystal's structure and ground state.", "r²SCAN puts the magnetic metals Cr, Fe and Co too low in energy beside many of their compounds, so one that has been made can seem unstable, most of all where that element is among its competing phases.", "In square sheets of Fe in tetrahedra, r²SCAN gives moments that are too large, and often a gap. Real crystals with such sheets are mostly metals, with smaller moments or, as in FeSe and LiFeAs, no magnetic order.", "r²SCAN can give a metal moments that are too large, or that the real one lacks, and can choose the wrong order."], "structure": {"origin_choice": 2, "cell": {"a": 3.481, "c": 6.068}, "sites": [["Fe", "2a", 0.75, 0.25, 0], ["Ru", "2c", 0.25, 0.25, 0.3562], ["P", "2c", 0.25, 0.25, 0.7289]], "relaxed_in": "r²SCAN", "starting_structure": "a calculated one from the Alexandria database"}, "values": {"is_altermagnet": false, "largest_spin_moment_within_a_sphere_μB": 2.64}, "ground_state": {"method": "r²SCAN", "program": "dft", "energy_above_hull_meV_per_atom": 14, "magnetic_order": "antiferromagnetic"}, "notes_on_the_results": {"notes": ["In the calculated order, spins are parallel out to 5.50 Å, and opposed in all of the Fe–Fe pairs at 6.07 Å and in all at 6.55 Å. The real crystal's pattern can be another.", "It isn't an altermagnet, since a translation takes one spin's atoms to the other's, which makes the two spins' bands the same at every k-point. None of the orders that were searched is one."]}}